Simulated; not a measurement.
{"formula": "Zn3MnSe4", "space_group": "I-42m", "property": "electric field gradients and quadrupole couplings", "method": {"name": "r²SCAN", "program": "dft", "known_error": "In our tests on 74 crystals, none a known magnet or with a U, 83 quadrupole couplings lay typically 10% from the measured ones, but small ones can be far off, and in four salts with nearly degenerate d orbitals Fe's Mössbauer splittings were mostly 1.6 to 3 times too large."}, "notes": ["The gradients are for atoms at rest. Vzz is the tensor's principal value of largest size. A coupling is the size of eQVzz/h, for the isotope's tabulated quadrupole moment Q (Stone, IAEA, INDC(NDS)-0833, 2021). A site's number counts its element's sites in the structure's order.", "The gradients are those of the magnetic state, whose order, uneven filling of the orbitals or slight distortion can give a site a gradient or an asymmetry that the structure's symmetry forbids. Where it makes a site's atoms differ, the largest is given. An NQR line leaves out the hyperfine field of that order, which would split it.", "The remaining notes are on the crystal's structure and ground state.", "r²SCAN can choose the wrong magnetic order, or give one to a crystal that really has none."], "caution": "The crystal's structure or ground state is in some doubt; see the notes after the results.", "structure": {"cell": {"a": 5.72, "c": 11.429}, "sites": [["Zn", "2a", 0, 0, 0], ["Zn", "4d", 0, 0.5, 0.25], ["Mn", "2b", 0, 0, 0.5], ["Se", "8i", 0.2444, 0.2444, 0.1273]], "relaxed_in": "r²SCAN", "starting_structure": "a guess, made by putting other elements into another crystal's structure, and relaxing or resizing it with learned potentials"}, "values": {"sites": {"Zn1": {"Vzz_1e21_V_per_m2": -0.7, "asymmetry": 0.01, "isotope": "67Zn", "quadrupole_coupling_size_MHz": 2.08, "highest_NQR_line_MHz": 0.623}, "Zn2": {"Vzz_1e21_V_per_m2": 0.38, "asymmetry": 0.01, "isotope": "67Zn", "quadrupole_coupling_size_MHz": 1.12, "highest_NQR_line_MHz": 0.335}, "Mn": {"Vzz_1e21_V_per_m2": -0.012, "asymmetry": 0.2, "Vzz_axis": "at 44° to its shortest bond (to Se)", "isotope": "55Mn", "quadrupole_coupling_size_MHz": 0.098, "highest_NQR_line_MHz": 0.029}, "Se": {"Vzz_1e21_V_per_m2": -6.53, "asymmetry": 0.1}}}, "ground_state": {"method": "r²SCAN", "program": "dft", "energy_above_hull_meV_per_atom": 12, "magnetic_order": "antiferromagnetic"}, "notes_on_the_results": {"notes": ["By Löwdin's projections, Mn's d orbitals hold 5.35 electrons, and dxy + dx²−y² − (dxz + dyz)/2 − dz² is 0.00, with z along the axis of Vzz. These counts move charge from anions to cations, so they compare only between sites with like neighbours, and to about 0.03 electron. A positive imbalance makes Vzz more positive, but uneven p orbitals, which aren't counted, often outweigh it.", "The remaining notes are on the crystal's structure and ground state.", "Without a U, the gap in r²SCAN of a compound with moments on an open d shell can be several times too narrow."]}, "run_times": {"this_property": ["r²SCAN single point with electric field gradients (16 atoms, 128 k-points, spin-polarised): 59 s on 16 vCPUs (AMD EPYC).", "r²SCAN single point (16 atoms, 128 k-points, spin-polarised): 86 s on 16 vCPUs (AMD EPYC).", "Together these used 39 vCPU-minutes."]}}